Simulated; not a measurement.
{"formula": "ZnRh2O4", "space_group": "Fd-3m", "property": "electric field gradients and quadrupole couplings", "method": {"name": "r²SCAN", "program": "dft", "known_error": "In our tests on 74 crystals, 83 quadrupole couplings of various elements lay typically 10% from the measured ones, and within 25% four times in five, though small ones can be far off."}, "notes": ["The gradients are for atoms at rest. Vzz is the tensor's principal value of largest size. A coupling is the size of eQVzz/h, for the isotope's tabulated quadrupole moment Q (Stone, IAEA, INDC(NDS)-0833, 2021).", "The remaining notes are on the crystal's structure and ground state.", "The gap of an oxide of Zn, Cd, In or tetravalent Sn in r²SCAN is often half the real one."], "values": {"sites": {"Zn": {"Vzz_1e21_V_per_m2": 0.0}, "Rh": {"Vzz_1e21_V_per_m2": -2.41, "asymmetry": 0.0}, "O": {"Vzz_1e21_V_per_m2": 0.85, "asymmetry": 0.0, "Vzz_axis": "along ⟨111⟩ (towards a neighbouring Zn)", "isotope": "17O", "quadrupole_coupling_size_MHz": 0.527, "highest_NQR_line_MHz": 0.158}}}, "structure": {"origin_choice": 2, "cell": {"a": 8.52}, "sites": [["Zn", "8a", 0.125, 0.125, 0.125], ["Rh", "16d", 0.5, 0.5, 0.5], ["O", "32e", 0.2599, 0.2599, 0.2599]], "relaxed_in": "r²SCAN", "starting_structure": "a measured one from the Crystallography Open Database"}, "ground_state": {"method": "r²SCAN", "program": "dft", "energy_above_hull_meV_per_atom": 0, "magnetic_order": "none"}, "notes_on_the_results": {"notes": ["By Löwdin's projections, O's p orbital along the axis of Vzz holds 1.70 electrons, and the two across it 1.66 each on average. These counts move charge from anions to cations, so they compare only between sites with like neighbours, and to about 0.03 electron. So small an imbalance says little about the gradient."]}, "run_times": {"this_property": ["r²SCAN single point with electric field gradients (14 atoms, 6×6×6 k-mesh): 5 s on 4 vCPUs (AMD EPYC).", "r²SCAN single point (14 atoms, 6×6×6 k-mesh): 5 s on 4 vCPUs (AMD EPYC).", "Together these used 40 vCPU-seconds."]}}